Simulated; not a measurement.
{"formula": "Zr5Ge2Te2", "space_group": "Cmce", "property": "relaxed structure and formation energy", "method": {"name": "r²SCAN", "program": "dft", "known_error": "On compounds other than oxides and halides in our tests, it missed measured formation enthalpies by 0.06 eV per atom and volumes by 1.6% on average. Its competing phases and elements may have used any of our builds. Put on one zero, their energies agreed within 0.13 meV per atom in nine of ten, but about one magnetic run in fifty ended in another state."}, "notes": ["A learned potential took the relaxation's first steps, and DFT finished it. No distortion of lower symmetry was looked for, except any that an order of spins or orbitals brings, so the crystal may be unstable against one.", "The values with spin–orbit coupling rest on a further run, with no atom moved. All the others leave it out.", "The hull is built from a list of measured and predicted phases of these elements, in the same method. Most of those were relaxed by a learned potential and then loosely by DFT, which in a few left the potential's cell as it was.", "In our tests the cohesive energies of 22 transition metals missed by 0.4 eV per atom on average, and a compound carries its elements' errors in proportion.", "The states at the Fermi level are averaged over about 0.1 eV.", "A label such as Zr1 counts that element's sites, in the structure's order.", "Our list of phases has no other structure of this formula, so none was compared."], "structure": {"cell": {"a": 14.685, "b": 7.267, "c": 7.229}, "sites": [["Zr", "4a", 0, 0, 0], ["Zr", "16g", 0.123, 0.1649, 0.332], ["Ge", "8f", 0, 0.1309, 0.63], ["Te", "8d", 0.2056, 0, 0]], "relaxed_in": "r²SCAN", "before_relaxation": {"source": "a calculated one from the Alexandria database", "space_group": "Cmce", "cell": {"a": 14.709, "b": 7.295, "c": 7.243}, "sites": [["Zr", "4a", 0, 0, 0], ["Zr", "16g", 0.1239, 0.1652, 0.3319], ["Ge", "8f", 0, 0.1309, 0.6302], ["Te", "8d", 0.206, 0, 0]]}}, "values": {"formation_energy_eV_per_atom": -0.928, "energy_above_hull_meV_per_atom": 31, "cohesive_energy_eV_per_atom": 5.46, "band_gap_eV": 0.0, "states_at_fermi_level_per_eV_per_atom": 0.39, "unenhanced_sommerfeld_coefficient_mJ_per_K2_per_mol_of_atoms": 0.92, "density_g_per_cm3": 7.38, "volume_Å3_per_atom": 21.43, "magnetic_order": "none", "formation_energy_with_spin_orbit_eV_per_atom": -0.925, "band_gap_with_spin_orbit_eV": 0.0, "states_at_fermi_level_with_spin_orbit_per_eV_per_atom": 0.39, "dimensions_of_bonding": 3, "is_polar": false, "nearest_neighbours_Å": {"Ge–Ge": 2.67, "Zr–Ge": 2.76, "Zr–Te": 2.94}, "neighbours": {"Zr1": "4 Ge at 2.84 Å, 2 Te at 3.02 Å and 8 Zr (4 at 3.23 and 4 at 3.27 Å)", "Zr2": "3 Ge (1 at 2.76 and 2 at 2.82 Å), 3 Te (1 at 2.94, 1 at 2.98 and 1 at 3.04 Å) and 3 Zr (1 at 3.23, 1 at 3.27 and 1 at 3.41 Å)", "Ge": "1 Ge at 2.67 Å and 8 Zr (2 at 2.76, 4 at 2.82 and 2 at 2.84 Å)", "Te": "7 Zr at 2.94 to 3.04 Å"}, "lowest_mixture_of_other_formulas": [{"formula": "Zr3Ge2", "space_group": "P4/mbm", "share_of_atoms": 0.556, "formation_energy_eV_per_atom": -0.894, "structure_is_by_analogy": true}, {"formula": "ZrTe", "space_group": "P-6m2", "share_of_atoms": 0.444, "formation_energy_eV_per_atom": -1.039, "structure_is_from": "the Materials Project"}], "energy_above_that_mixture_meV_per_atom": 31}, "notes_on_the_results": {"notes": ["Through its 2 Te, Zr1 shares corners with 12 Zr (Zr–Te–Zr 66 to 146°). Through its 3 Te, Zr2 shares edges with 2 Zr, and corners with 14 Zr (Zr–Te–Zr 66 to 146°). That count leaves out Ge.", "The formation energy is relative to ω-Zr (lower in r²SCAN than its usual form), diamond Ge and trigonal Te.", "The relaxed crystal is itself among the listed phases, one from Alexandria.", "No lower state came from starting with parallel spins."]}, "run_times": {"relaxation_and_ground_state": ["The learned potential PET-MAD, first guess at the structure, which DFT may not use (18 atoms): 20 s on 4 vCPUs (AMD EPYC).", "r²SCAN single point, 2 runs (18 atoms): 13 s (90 k-points, light settings) and 26 s (36 k-points, spin-polarised) on 4 vCPUs (AMD EPYC).", "r²SCAN single point, 3 runs (18 atoms): from 13 s (90 k-points, spin-polarised, light settings) to 15 s (256 k-points) on 16 vCPUs (AMD EPYC), summing to 41 s.", "r²SCAN relaxation (18 atoms, 96 k-points, 5 steps): 16 s on 16 vCPUs (AMD EPYC).", "r²SCAN single point with band energies (18 atoms, 128 k-points, bands at 127 k-points): 29 s on 16 vCPUs (AMD EPYC).", "r²SCAN single point with density of states (18 atoms, 48 k-points, 384-point k-mesh for the density of states): 18 s on 16 vCPUs (AMD EPYC).", "r²SCAN+SOC single point with density of states (18 atoms, 48 k-points, 384-point k-mesh for the density of states): 55 s on 16 vCPUs (AMD EPYC).", "Together these used 46 vCPU-minutes."]}}